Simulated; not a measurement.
{"formula": "Ca2Au3As", "space_group": "Fmmm", "property": "orbital make-up of the electronic states", "method": {"name": "r²SCAN, with Löwdin's projections of the states", "program": "our DFT code", "known_error": "In our tests on 61 crystals, our DFT code and VASP agreed within 0.05 eV on a centre and 1 point on a share nine times in ten, but another choice of orbitals often changes a share by 10 to 60% of itself, and typically moves a centre by 0.1 eV, or by 0.3 for an early metal's d and 0.7 for a metal's p."}, "notes": ["Our DFT code projects the states on free atoms' orbitals, made orthogonal by Löwdin's method, and our own script averages over energy, so counts and shares are approximate.", "A shell's centre is the mean energy of the middle 80% of its filled states, over all its element's atoms, and its marks are the means around their 10% and 90% points. Its count includes its share of the bonds, so a formally empty shell has one too.", "Energies are from the Fermi level, and states are counted down to −12 eV, or −17 for As 4s and As 4p. A shell may have gaps between its marks, so its centre is a mean and needn't be a level. Weight in a distant band can pull a mark far out, and the centre too.", "Densities of states are of both spins, and are converged to about 5%, except beside narrow peaks and in dips. Those at the Fermi level are averaged over about 0.1 eV, so beside a steep edge they take in its tail.", "The rest of the states lies in shells that aren't named, such as most elements' outer s, or in no orbital, as between the atoms. Most metals' empty p shells aren't projected on, so their neighbours' counts and shares take in part of that weight.", "The empty d shell of Ca is projected on for the shares, and not for the counts.", "The d shell of Ca is wide enough to take in part of the neighbours' states, so its weight at the Fermi level can be too high.", "These states are calculated without spin–orbit coupling, which would split Au 5d."], "structure": {"cell": {"a": 7.517, "b": 9.129, "c": 15.791}, "sites": [["Ca", "8f", 0.25, 0.25, 0.25], ["Ca", "8g", 0.2371, 0, 0], ["Au", "8i", 0, 0, 0.1722], ["Au", "16m", 0, 0.2436, 0.4143], ["As", "8i", 0, 0, 0.3357]], "relaxed_in": "r²SCAN", "starting_structure": "a calculated one from the Alexandria database"}, "values": {"filled_shells": {"Au 5d": {"electrons_per_atom": 9.8, "centre_eV": -4.73, "lower_mark_eV": -6.0, "upper_mark_eV": -3.3}, "As 4s": {"electrons_per_atom": 1.8, "centre_eV": -11.11, "lower_mark_eV": -11.9, "upper_mark_eV": -3.8}, "As 4p": {"electrons_per_atom": 4.4, "centre_eV": -3.14, "lower_mark_eV": -6.2, "upper_mark_eV": -0.9}}, "states_at_the_fermi_level_per_eV_per_atom": 0.33, "mean_states_per_eV_per_atom_in_ranges_from_the_fermi_level": {"−1.5 to 0 eV": 0.36, "−0.3 to 0 eV": 0.19, "0 to 0.3 eV": 0.44, "0 to 1.5 eV": 0.35}, "shares_at_the_fermi_level_percent": {"Ca 3d": 31, "As 4p": 18, "Au 5d": 11, "As 4s": 1, "the rest": 39}, "states_at_the_fermi_level_per_eV_per_atom_of_its_element": {"Ca 3d": 0.31, "Au 5d": 0.071, "As 4s": 0.02, "As 4p": 0.36}}, "ground_state": {"method": "r²SCAN", "program": "our DFT code", "energy_above_hull_meV_per_atom": 36, "magnetic_order": "none"}, "notes_on_the_results": {"notes": ["Within 1.5 eV of the Fermi level the density of states, per eV and atom and averaged over about 0.1 eV, is highest (0.67) at −1.15 eV. It stays above half of that from −2.88 to −0.78 eV, which reaches beyond those 1.5 eV. Within 1.5 eV of the Fermi level it is lowest (0.084) at −0.35 eV."]}, "run_times": {"this_property": ["Our DFT code, r²SCAN single point with density of states, 2 runs (12 atoms, 7×7×7 k-mesh, 12×12×12 k-mesh for the density of states): 36 to 42 s each on 16 vCPUs (AMD EPYC).", "Of these, the runs added for the analysis of the shells (methods run: r²SCAN) used 9.6 vCPU-minutes.", "Of these, the runs added for the analysis of the Fermi level (methods run: r²SCAN) used 11 vCPU-minutes.", "A calculation may also rest on runs that weren't added for it."]}}